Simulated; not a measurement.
{"formula": "TaFeB4", "space_group": "P6/mmm", "property": "magnetic moments under pressure", "method": {"name": "r²SCAN, from cells of slightly less and more volume with the shape and atoms relaxed, at 0 K", "program": "dft", "known_error": "In our tests of r²SCAN on three strongly magnetic metals, the net moment's fall with pressure was within 12% of the measured one in two of them, but three times too small in YFe₂, and in 29 crystals whose d ln m/d ln V was 1 or more, another meta-GGA found no magnetic order in half, and typically differed by a factor of two in the rest."}, "notes": ["The values leave out spin–orbit coupling.", "The remaining notes are on the crystal's structure and ground state.", "r²SCAN puts the magnetic metals Cr, Fe and Co too low in energy beside many of their compounds, so one that has been made can seem unstable, most of all where that element is among its competing phases.", "r²SCAN can give a metal moments that are too large, or that the real one lacks, and can choose the wrong order."], "caution": "Some of these results are doubtful; see the notes after them.", "values": {"log_moment_slope_with_log_volume": 1.94, "hydrostatic_bulk_modulus_GPa": 191}, "structure": {"cell": {"a": 3.04, "c": 6.41}, "sites": [["Ta", "1a", 0, 0, 0], ["Fe", "1b", 0, 0, 0.5], ["B", "4h", "1/3", "2/3", 0.2613]], "relaxed_in": "r²SCAN", "starting_structure": "a calculated one from the Open Quantum Materials Database"}, "ground_state": {"method": "r²SCAN", "program": "dft", "energy_above_hull_meV_per_atom": 133, "magnetic_order": "antiferromagnetic"}, "notes_on_the_results": {"notes": ["With 0.5% less and more volume (steps of 0.005 in ln V), and the shape and atoms relaxed, in the same magnetic order, the pressure changes by +0.947 and −0.960 GPa, which is a bulk modulus of 191 GPa. Each 1% of volume changes a by 0.12% and c by 0.77%.", "The integral of the spin density's size, which is 0.53 μB per atom, changes by −1.00% when squeezed and by +0.94% when stretched, so d ln m/d ln V is 1.94.", "The usual steps of 2%, with a looser tolerance on the forces, were set aside, since their pressures changed unevenly. That may be the crystal's own response, in which case these results hold only for small changes of volume, or it may be numerical, as where a run ends in a higher electronic state.", "Its elastic constants didn't settle whether the structure is mechanically stable, and these results are for it with its symmetry kept.", "The three cells that give the values were all relaxed in the DFT code. The run times, inputs and messages also cover those of the larger steps.", "The remaining notes are on the crystal's structure and ground state.", "In its magnetic order, a distortion strains the crystal by up to 0.2%, which is averaged out in the structure that is given."]}, "run_times": {"this_property": ["r²SCAN relaxation in a fixed cell, 8 runs (12 atoms, 1,024 k-points, spin-polarised): from 27 s (1 step) to 65 s (3 steps) on 16 vCPUs (Intel Xeon), summing to 5.2 min.", "r²SCAN relaxation in a fixed cell, 5 runs (12 atoms, 1,024 k-points, spin-polarised): from 38 s (2 steps) to 3.8 min (3 steps) on 4 vCPUs (Intel Xeon), summing to 11 min.", "Together these used 2.1 vCPU-hours."]}}